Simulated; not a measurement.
{"formula": "LuCuAs2", "space_group": "P4/nmm", "property": "Bader charges", "method": {"name": "r²SCAN, with Bader's analysis of the density", "program": "our DFT code", "known_error": "In our tests on over 100 crystals, our DFT code's and VASP's mean charges of an element differed by 0.01 e in the median, and by about 0.3 e at most, in perchlorates, where our DFT code's match a calculation with all the electrons."}, "notes": ["Sites are numbered by element in the order of the structure's list, and are given only where an element's atoms differ by 0.05 e or more.", "A Bader charge is not an oxidation state: in a salt it's usually smaller, and in an alloy it also counts how the atoms share the space.", "Our own script averages the atoms' charges, and gives any maximum of the density on a bond between two like atoms of a non-metal or metalloid to those atoms.", "Electrons between the atoms, as in an electride, count as an atom's unless the density has a maximum there."], "values": {"mean_charges_e": {"Lu": 1.73, "Cu": 0.11, "As": -0.92}, "charges_of_unlike_sites_e": {"As1": -0.66, "As2": -1.18}, "mean_basin_volumes_Å3": {"Lu": 14.2, "Cu": 12.7, "As": 22.3}}, "structure": {"origin_choice": 2, "cell": {"a": 3.835, "c": 9.731}, "sites": [["Lu", "2c", 0.25, 0.25, 0.2667], ["Cu", "2a", 0.75, 0.25, 0], ["As", "2b", 0.75, 0.25, 0.5], ["As", "2c", 0.25, 0.25, 0.8367]], "relaxed_in": "r²SCAN", "starting_structure": "a calculated one from the Materials Project"}, "ground_state": {"method": "r²SCAN", "program": "our DFT code", "energy_above_hull_meV_per_atom": 6, "magnetic_order": "none"}, "run_times": {"this_property": ["Our DFT code, r²SCAN single point with Bader charges (8 atoms, 600 k-points): 25 s on 4 vCPUs (AMD EPYC)."]}}